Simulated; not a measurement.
{"material": "amorphous Ta₀.₆Ge₀.₄O₂.₃ on 4H-SiC", "family": "amorphous insulators on GaN and silicon carbide", "design": {"channel": "4H-SiC", "host": "Ta", "guest": "Ge", "share": 0.4, "nitrogen": 0}, "what": "one periodic stack of amorphous Ta₀.₆Ge₀.₄O₂.₃ and 4H-SiC(0001), with two interfaces", "formula": "Ta18C120Ge12H24O81Si120", "method": "Quenched from the melt with the learned potential PET-MAD, and partly relaxed in r²SCAN with the channel's inner planes held. The barriers use this stack's line-up, HSE06 edges for the channel, and dielectric-dependent PBE0 edges for the vibrating glass. The channel is two mirrored halves, whose backs are capped with hydrogen and face each other across a gap.", "check_against_measurements": {"summary": "Barriers for holes were compared with 18 photoemission values from three groups, mostly of simple oxides on GaN. A change of insulator within one group's values was 0.63 eV off, against 1.03 eV for predicting no change, but among the metal oxides alone it was hardly better than predicting no change. Barriers for electrons failed the same check (1.6 eV off, no better than no change), and oxynitrides, the interface's own dipole and the other properties are unchecked.", "properties": {"barrier for holes": {"bar": "missed, with an error in a change of 0.63 eV, where 0.5 was allowed and predicting no change gives 1.03", "least_change_taken_as_resolved": "0.65 eV"}}, "failed": {"barrier for electrons": "an error in a change of 1.63 eV, against a bar of 0.50 and 1.60 for predicting no change"}}, "known_limit": "Against 12 measured cases on GaN and SiC, ten of this method's conduction edges were within about 0.8 eV, as often high as low. MgO's was about 3 eV too low, and that of an oxide of Al and Ti 1.5 eV too high. So a change in the barrier for electrons between insulators was no better than predicting none.", "caveats": ["By our own rule, a cell is partly crystallised if its cations' strongest Bragg peak is over half a perfect crystal's. Glassy ones have 0.15 to 0.4 of it, and some lie between.", "The hybrid's gaps of these glasses can miss those of real films by about 2 eV either way. Silica's is 9.9 eV against a measured 8.9 (Afanas'ev and Stesmans, 2000), and MgO's barriers on GaN are 2.3 eV for holes and 0.1 for electrons, against a measured 1.2 and 2.8 (Supardan and colleagues, 2019)."], "quench_ps": 13.8, "partly_crystallised": false, "strongest_bragg_peak_of_the_cations": 0.242, "barriers_ev": {"electrons": 0.61, "holes": 2.511}, "r2scan_gap_at_one_k_point_ev": 2.089, "largest_force_left_ev_angstrom": 0.322, "structure_from_learned_potential": {"lattice_angstrom": [[9.228, 5.328, 0.0], [-9.228, 5.328, 0.0], [0.0, 0.0, 46.958]], "sites_fractional": [["Si", 1.0, 0.4999, 0.5808], ["Si", 0.1663, 0.8338, 0.5841], ["Si", 0.0083, 0.0027, 0.5848], ["Si", 0.1662, 0.3331, 0.583], ["Si", 0.3278, 0.6695, 0.5839], ["Si", 0.3359, 0.1714, 0.5832], ["Si", 0.498, 0.5012, 0.5842], ["Si", 0.6667, 0.8351, 0.5842], ["Si", 0.5018, 0.0036, 0.584], ["Si", 0.673, 0.3361, 0.5853], ["Si", 0.834, 0.6682, 0.5844], ["Si", 0.8309, 0.1663, 0.5846], ["C", 0.1651, 0.6695, 0.5691], ["C", 0.3332, 0.0013, 0.571], ["C", 0.1689, 0.1684, 0.5694], ["C", 0.3328, 0.5036, 0.5705], ["C", 0.4996, 0.835, 0.571], ["C", 0.505, 0.3371, 0.5711], ["C", 0.6666, 0.6675, 0.5713], ["C", 0.837, 0.0008, 0.5718], ["C", 0.6667, 0.1689, 0.5701], ["C", 0.8324, 0.5023, 0.57], ["C", 0.0003, 0.8334, 0.5707], ["C", 0.999, 0.3312, 0.5699], ["Si", 0.1666, 0.6676, 0.5295], ["Si", 0.3332, 0.0002, 0.5304], ["Si", 0.1667, 0.1666, 0.5299], ["Si", 0.3333, 0.5008, 0.5303], ["Si", 0.5, 0.8337, 0.5304], ["Si", 0.5013, 0.334, 0.5305], ["Si", 0.6666, 0.6667, 0.5305], ["Si", 0.8343, 0.0003, 0.5308], ["Si", 0.6665, 0.1673, 0.5302], ["Si", 0.8324, 0.5002, 0.53], ["Si", 1.0, 0.8332, 0.5303], ["Si", 0.9995, 0.3321, 0.5299], ["C", 0.1667, 0.5, 0.5167], ["C", 0.3333, 0.8333, 0.5167], ["C", 0.1667, 1.0, 0.5167], ["C", 0.3333, 0.3333, 0.5167], ["C", 0.5, 0.6667, 0.5167], ["C", 0.5, 0.1667, 0.5167], ["C", 0.6667, 0.5, 0.5167], ["C", 0.8333, 0.8333, 0.5167], ["C", 0.6667, 1.0, 0.5167], ["C", 0.8333, 0.3333, 0.5167], ["C", 0.0, 0.6667, 0.5167], ["C", 0.0, 0.1667, 0.5167], ["Si", 0.1667, 0.5, 0.4764], ["Si", 0.3333, 0.8333, 0.4764], ["Si", 0.1667, 1.0, 0.4764], ["Si", 0.3333, 0.3333, 0.4764], ["Si", 0.5, 0.6667, 0.4764], ["Si", 0.5, 0.1667, 0.4764], ["Si", 0.6667, 0.5, 0.4764], ["Si", 0.8333, 0.8333, 0.4764], ["Si", 0.6667, 1.0, 0.4764], ["Si", 0.8333, 0.3333, 0.4764], ["Si", 0.0, 0.6667, 0.4764], ["Si", 0.0, 0.1667, 0.4764], ["C", 0.1667, 0.6667, 0.4629], ["C", 0.3333, 0.0, 0.4629], ["C", 0.1667, 0.1667, 0.4629], ["C", 0.3333, 0.5, 0.4629], ["C", 0.5, 0.8333, 0.4629], ["C", 0.5, 0.3333, 0.4629], ["C", 0.6667, 0.6667, 0.4629], ["C", 0.8333, 0.0, 0.4629], ["C", 0.6667, 0.1667, 0.4629], ["C", 0.8333, 0.5, 0.4629], ["C", 0.0, 0.8333, 0.4629], ["C", 0.0, 0.3333, 0.4629], ["Si", 0.1667, 0.6667, 0.4227], ["Si", 0.3333, 0.0, 0.4227], ["Si", 0.1667, 0.1667, 0.4227], ["Si", 0.3333, 0.5, 0.4227], ["Si", 0.5, 0.8333, 0.4227], ["Si", 0.5, 0.3333, 0.4227], ["Si", 0.6667, 0.6667, 0.4227], ["Si", 0.8333, 0.0, 0.4227], ["Si", 0.6667, 0.1667, 0.4227], ["Si", 0.8333, 0.5, 0.4227], ["Si", 0.0, 0.8333, 0.4227], ["Si", 0.0, 0.3333, 0.4227], ["C", 1.0, 0.5, 0.4094], ["C", 0.1667, 0.8333, 0.4094], ["C", 0.0, 0.0, 0.4094], ["C", 0.1667, 0.3333, 0.4094], ["C", 0.3333, 0.6667, 0.4094], ["C", 0.3333, 0.1667, 0.4094], ["C", 0.5, 0.5, 0.4094], ["C", 0.6667, 0.8333, 0.4094], ["C", 0.5, 1.0, 0.4094], ["C", 0.6667, 0.3333, 0.4094], ["C", 0.8333, 0.6667, 0.4094], ["C", 0.8333, 0.1667, 0.4094], ["Si", 1.0, 0.5, 0.3691], ["Si", 0.1667, 0.8333, 0.3691], ["Si", 0.0, 0.0, 0.3691], ["Si", 0.1667, 0.3333, 0.3691], ["Si", 0.3333, 0.6667, 0.3691], ["Si", 0.3333, 0.1667, 0.3691], ["Si", 0.5, 0.5, 0.3691], ["Si", 0.6667, 0.8333, 0.3691], ["Si", 0.5, 1.0, 0.3691], ["Si", 0.6667, 0.3333, 0.3691], ["Si", 0.8333, 0.6667, 0.3691], ["Si", 0.8333, 0.1667, 0.3691], ["C", 0.1667, 0.6667, 0.3557], ["C", 0.3333, 0.0, 0.3557], ["C", 0.1667, 0.1667, 0.3557], ["C", 0.3333, 0.5, 0.3557], ["C", 0.5, 0.8333, 0.3557], ["C", 0.5, 0.3333, 0.3557], ["C", 0.6667, 0.6667, 0.3557], ["C", 0.8333, 0.0, 0.3557], ["C", 0.6667, 0.1667, 0.3557], ["C", 0.8333, 0.5, 0.3557], ["C", 0.0, 0.8333, 0.3557], ["C", 0.0, 0.3333, 0.3557], ["H", 0.1667, 0.6667, 0.3329], ["H", 0.3333, 0.0, 0.3329], ["H", 0.1667, 0.1667, 0.3329], ["H", 0.3333, 0.5, 0.3329], ["H", 0.5, 0.8333, 0.3329], ["H", 0.5, 0.3333, 0.3329], ["H", 0.6667, 0.6667, 0.3329], ["H", 0.8333, 0.0, 0.3329], ["H", 0.6667, 0.1667, 0.3329], ["H", 0.8333, 0.5, 0.3329], ["H", 0.0, 0.8333, 0.3329], ["H", 0.0, 0.3333, 0.3329], ["Si", 0.9972, 0.5017, 0.9988], ["Si", 0.1656, 0.8387, 0.0004], ["Si", 0.0034, 0.9991, 0.9994], ["Si", 0.1671, 0.3385, 0.0007], ["Si", 0.3344, 0.6709, 0.0005], ["Si", 0.3372, 0.1729, 0.9993], ["Si", 0.4938, 0.499, 0.0015], ["Si", 0.6668, 0.8288, 0.9993], ["Si", 0.5011, 0.9994, 0.9999], ["Si", 0.6639, 0.3374, 0.9994], ["Si", 0.8336, 0.6681, 0.002], ["Si", 0.8364, 0.1657, 0.0009], ["C", 0.1658, 0.6687, 0.0124], ["C", 0.3364, 0.0041, 0.0129], ["C", 0.1677, 0.1696, 0.0126], ["C", 0.3315, 0.504, 0.0145], ["C", 0.5029, 0.8344, 0.0133], ["C", 0.4999, 0.336, 0.0144], ["C", 0.6645, 0.6651, 0.0138], ["C", 0.8332, 0.9967, 0.0128], ["C", 0.6679, 0.1691, 0.0119], ["C", 0.8325, 0.5001, 0.0133], ["C", 0.9996, 0.8343, 0.0148], ["C", 0.999, 0.3357, 0.0132], ["Si", 0.1662, 0.6667, 0.0532], ["Si", 0.334, 0.001, 0.0533], ["Si", 0.167, 0.1671, 0.0532], ["Si", 0.3329, 0.5007, 0.0541], ["Si", 0.5008, 0.8334, 0.0536], ["Si", 0.5, 0.3337, 0.0539], ["Si", 0.6662, 0.6666, 0.0539], ["Si", 0.8332, 0.9988, 0.0533], ["Si", 0.6667, 0.1672, 0.0531], ["Si", 0.8333, 0.4997, 0.0536], ["Si", 0.0002, 0.8338, 0.0541], ["Si", 0.9999, 0.334, 0.0535], ["C", 0.1667, 0.5, 0.0669], ["C", 0.3333, 0.8333, 0.0669], ["C", 0.1667, 1.0, 0.0669], ["C", 0.3333, 0.3333, 0.0669], ["C", 0.5, 0.6667, 0.0669], ["C", 0.5, 0.1667, 0.0669], ["C", 0.6667, 0.5, 0.0669], ["C", 0.8333, 0.8333, 0.0669], ["C", 0.6667, 1.0, 0.0669], ["C", 0.8333, 0.3333, 0.0669], ["C", 0.0, 0.6667, 0.0669], ["C", 0.0, 0.1667, 0.0669], ["Si", 0.1667, 0.5, 0.1072], ["Si", 0.3333, 0.8333, 0.1072], ["Si", 0.1667, 1.0, 0.1072], ["Si", 0.3333, 0.3333, 0.1072], ["Si", 0.5, 0.6667, 0.1072], ["Si", 0.5, 0.1667, 0.1072], ["Si", 0.6667, 0.5, 0.1072], ["Si", 0.8333, 0.8333, 0.1072], ["Si", 0.6667, 1.0, 0.1072], ["Si", 0.8333, 0.3333, 0.1072], ["Si", 0.0, 0.6667, 0.1072], ["Si", 0.0, 0.1667, 0.1072], ["C", 0.1667, 0.6667, 0.1207], ["C", 0.3333, 0.0, 0.1207], ["C", 0.1667, 0.1667, 0.1207], ["C", 0.3333, 0.5, 0.1207], ["C", 0.5, 0.8333, 0.1207], ["C", 0.5, 0.3333, 0.1207], ["C", 0.6667, 0.6667, 0.1207], ["C", 0.8333, 0.0, 0.1207], ["C", 0.6667, 0.1667, 0.1207], ["C", 0.8333, 0.5, 0.1207], ["C", 0.0, 0.8333, 0.1207], ["C", 0.0, 0.3333, 0.1207], ["Si", 0.1667, 0.6667, 0.1609], ["Si", 0.3333, 0.0, 0.1609], ["Si", 0.1667, 0.1667, 0.1609], ["Si", 0.3333, 0.5, 0.1609], ["Si", 0.5, 0.8333, 0.1609], ["Si", 0.5, 0.3333, 0.1609], ["Si", 0.6667, 0.6667, 0.1609], ["Si", 0.8333, 0.0, 0.1609], ["Si", 0.6667, 0.1667, 0.1609], ["Si", 0.8333, 0.5, 0.1609], ["Si", 0.0, 0.8333, 0.1609], ["Si", 0.0, 0.3333, 0.1609], ["C", 1.0, 0.5, 0.1741], ["C", 0.1667, 0.8333, 0.1741], ["C", 0.0, 0.0, 0.1741], ["C", 0.1667, 0.3333, 0.1741], ["C", 0.3333, 0.6667, 0.1741], ["C", 0.3333, 0.1667, 0.1741], ["C", 0.5, 0.5, 0.1741], ["C", 0.6667, 0.8333, 0.1741], ["C", 0.5, 1.0, 0.1741], ["C", 0.6667, 0.3333, 0.1741], ["C", 0.8333, 0.6667, 0.1741], ["C", 0.8333, 0.1667, 0.1741], ["Si", 1.0, 0.5, 0.2145], ["Si", 0.1667, 0.8333, 0.2145], ["Si", 0.0, 0.0, 0.2145], ["Si", 0.1667, 0.3333, 0.2145], ["Si", 0.3333, 0.6667, 0.2145], ["Si", 0.3333, 0.1667, 0.2145], ["Si", 0.5, 0.5, 0.2145], ["Si", 0.6667, 0.8333, 0.2145], ["Si", 0.5, 1.0, 0.2145], ["Si", 0.6667, 0.3333, 0.2145], ["Si", 0.8333, 0.6667, 0.2145], ["Si", 0.8333, 0.1667, 0.2145], ["C", 0.1667, 0.6667, 0.2279], ["C", 0.3333, 0.0, 0.2279], ["C", 0.1667, 0.1667, 0.2279], ["C", 0.3333, 0.5, 0.2279], ["C", 0.5, 0.8333, 0.2279], ["C", 0.5, 0.3333, 0.2279], ["C", 0.6667, 0.6667, 0.2279], ["C", 0.8333, 0.0, 0.2279], ["C", 0.6667, 0.1667, 0.2279], ["C", 0.8333, 0.5, 0.2279], ["C", 0.0, 0.8333, 0.2279], ["C", 0.0, 0.3333, 0.2279], ["H", 0.1667, 0.6667, 0.2507], ["H", 0.3333, 0.0, 0.2507], ["H", 0.1667, 0.1667, 0.2507], ["H", 0.3333, 0.5, 0.2507], ["H", 0.5, 0.8333, 0.2507], ["H", 0.5, 0.3333, 0.2507], ["H", 0.6667, 0.6667, 0.2507], ["H", 0.8333, 0.0, 0.2507], ["H", 0.6667, 0.1667, 0.2507], ["H", 0.8333, 0.5, 0.2507], ["H", 0.0, 0.8333, 0.2507], ["H", 0.0, 0.3333, 0.2507], ["O", 0.3455, 0.367, 0.92], ["Ta", 0.2444, 0.0844, 0.8325], ["O", 0.2503, 0.9057, 0.668], ["O", 0.8789, 0.8358, 0.9216], ["O", 0.6585, 0.8065, 0.963], ["O", 0.6173, 0.5194, 0.7923], ["O", 0.239, 0.3349, 0.7712], ["O", 0.3009, 0.6801, 0.6176], ["O", 0.0094, 0.9916, 0.9651], ["O", 0.9415, 0.0976, 0.772], ["O", 0.4658, 0.6752, 0.9199], ["Ge", 0.0484, 0.8784, 0.9407], ["O", 0.1782, 0.657, 0.8204], ["Ta", 0.3299, 0.3376, 0.642], ["O", 0.0, 0.1863, 0.9045], ["O", 0.0982, 0.9861, 0.7471], ["Ta", 0.3093, 0.4976, 0.9382], ["O", 0.4798, 0.2087, 0.9094], ["O", 0.3658, 0.0641, 0.7156], ["O", 0.0353, 0.7438, 0.7212], ["O", 0.3603, 0.2002, 0.9651], ["O", 0.8967, 0.4599, 0.8234], ["Ta", 0.593, 0.1015, 0.8296], ["O", 0.2913, 0.255, 0.7178], ["O", 0.4335, 0.7299, 0.6625], ["O", 0.482, 0.9006, 0.8186], ["O", 0.7784, 0.7546, 0.7491], ["Ge", 0.7617, 0.6896, 0.785], ["O", 0.6898, 0.7366, 0.6713], ["O", 0.0792, 0.3342, 0.8253], ["Ge", 0.9634, 0.8003, 0.748], ["O", 0.5046, 0.9788, 0.9652], ["O", 0.3809, 0.2734, 0.8179], ["O", 0.1635, 0.5168, 0.9184], ["O", 0.6396, 0.538, 0.9251], ["O", 0.178, 0.3289, 0.6174], ["O", 0.9877, 0.8574, 0.6667], ["O", 0.666, 0.9806, 0.9173], ["O", 0.0532, 0.7194, 0.924], ["O", 0.3369, 0.1852, 0.6179], ["Ge", 0.2335, 0.3761, 0.7047], ["O", 0.8363, 0.6597, 0.6198], ["O", 0.6617, 0.4305, 0.8485], ["O", 0.8014, 0.5555, 0.6705], ["O", 0.1766, 0.3668, 0.9663], ["Ge", 0.2541, 0.507, 0.7631], ["O", 0.4609, 0.3652, 0.6732], ["O", 0.6667, 0.8277, 0.6188], ["O", 0.0552, 0.2534, 0.7207], ["O", 0.2836, 0.8365, 0.7569], ["Ta", 0.2438, 0.8613, 0.7187], ["Ta", 0.3122, 0.8033, 0.7966], ["O", 0.7155, 0.1974, 0.8617], ["Ta", 0.655, 0.1422, 0.6468], ["Ta", 0.1107, 0.1721, 0.7497], ["O", 0.3756, 0.8883, 0.9084], ["Ge", 0.3876, 0.1891, 0.6886], ["O", 0.1632, 0.8559, 0.9666], ["O", 0.2079, 0.2175, 0.8617], ["O", 0.2716, 0.9558, 0.8076], ["O", 0.2257, 0.1319, 0.6651], ["Ta", 0.3288, 0.027, 0.8936], ["O", 0.0344, 0.002, 0.6191], ["O", 0.9936, 0.4936, 0.6148], ["Ge", 0.7333, 0.7074, 0.9413], ["O", 0.0785, 0.59, 0.6636], ["O", 0.9427, 0.7196, 0.7826], ["O", 0.6973, 0.3395, 0.6208], ["O", 0.3706, 0.6631, 0.7818], ["O", 0.854, 0.1555, 0.9663], ["O", 0.1918, 0.0121, 0.9195], ["O", 0.5089, 0.0137, 0.6189], ["O", 0.8366, 0.6765, 0.9673], ["O", 0.4385, 0.0956, 0.8544], ["Ge", 0.6125, 0.8246, 0.6539], ["O", 0.2337, 0.4057, 0.6691], ["O", 0.4793, 0.4881, 0.6193], ["O", 0.9849, 0.5013, 0.9639], ["O", 0.6016, 0.2379, 0.804], ["O", 0.6714, 0.9983, 0.6668], ["Ta", 0.5012, 0.3425, 0.9384], ["O", 0.6465, 0.3465, 0.9649], ["Ta", 0.8807, 0.023, 0.81], ["Ta", 0.8427, 0.1477, 0.9269], ["O", 0.4727, 0.4932, 0.9667], ["O", 0.998, 0.3961, 0.8724], ["O", 0.9023, 0.0669, 0.8509], ["O", 0.5213, 0.1597, 0.6697], ["O", 0.8077, 0.1599, 0.6186], ["Ta", 0.8852, 0.4702, 0.6482], ["O", 0.7524, 0.0963, 0.8111], ["O", 0.8608, 0.523, 0.893], ["O", 0.2907, 0.7469, 0.6992], ["O", 0.1689, 0.8369, 0.6199], ["O", 0.3485, 0.6801, 0.9651], ["Ta", 0.4861, 0.8488, 0.9348], ["O", 0.0738, 0.0462, 0.8136], ["O", 0.8311, 0.3089, 0.922], ["O", 0.0788, 0.4735, 0.7738], ["O", 0.8245, 0.3012, 0.6671], ["Ge", 0.8242, 0.7156, 0.6557], ["Ta", 0.0507, 0.2441, 0.8635], ["Ta", 0.9917, 0.527, 0.9231], ["O", 0.181, 0.9561, 0.8651], ["Ge", 0.0563, 0.4733, 0.8108], ["O", 0.2943, 0.5287, 0.7269], ["Ta", 0.8245, 0.4049, 0.8614], ["Ge", 0.5674, 0.3773, 0.8166], ["O", 0.7599, 0.8218, 0.8075], ["Ta", 0.2628, 0.7399, 0.6545], ["Ge", 0.1395, 0.962, 0.6447]]}, "structure_after_r2scan": {"lattice_angstrom": [[9.228, 5.328, 0.0], [-9.228, 5.328, 0.0], [0.0, 0.0, 46.958]], "sites_fractional": [["Si", 0.0005, 0.5, 0.5818], ["Si", 0.166, 0.8359, 0.5832], ["Si", 0.0038, 0.9999, 0.5843], ["Si", 0.1691, 0.3337, 0.5837], ["Si", 0.3291, 0.669, 0.5846], ["Si", 0.3361, 0.1707, 0.5826], ["Si", 0.5007, 0.4987, 0.5832], ["Si", 0.6638, 0.8285, 0.5837], ["Si", 0.5007, 0.0008, 0.5823], ["Si", 0.6745, 0.3329, 0.585], ["Si", 0.8333, 0.6664, 0.5831], ["Si", 0.8288, 0.1613, 0.5847], ["C", 0.166, 0.6688, 0.5699], ["C", 0.3337, 0.0017, 0.5702], ["C", 0.1675, 0.1669, 0.5698], ["C", 0.3343, 0.5031, 0.5708], ["C", 0.4987, 0.8319, 0.5706], ["C", 0.5059, 0.3343, 0.5707], ["C", 0.6663, 0.6648, 0.5702], ["C", 0.8335, 0.9971, 0.5717], ["C", 0.6676, 0.1664, 0.5698], ["C", 0.8337, 0.5004, 0.5699], ["C", 0.9993, 0.833, 0.57], ["C", 0.999, 0.3298, 0.5711], ["Si", 0.1667, 0.6673, 0.5299], ["Si", 0.3332, 0.0004, 0.53], ["Si", 0.1665, 0.1666, 0.53], ["Si", 0.3335, 0.501, 0.5303], ["Si", 0.4996, 0.8326, 0.5302], ["Si", 0.5018, 0.3334, 0.5303], ["Si", 0.6664, 0.6661, 0.53], ["Si", 0.8335, 0.9995, 0.5307], ["Si", 0.667, 0.1671, 0.53], ["Si", 0.8326, 0.4997, 0.5299], ["Si", 0.9997, 0.8332, 0.53], ["Si", 0.9995, 0.3319, 0.5304], ["C", 0.1667, 0.5, 0.5167], ["C", 0.3333, 0.8333, 0.5167], ["C", 0.1667, 1.0, 0.5167], ["C", 0.3333, 0.3333, 0.5167], ["C", 0.5, 0.6667, 0.5167], ["C", 0.5, 0.1667, 0.5167], ["C", 0.6667, 0.5, 0.5167], ["C", 0.8333, 0.8333, 0.5167], ["C", 0.6667, 1.0, 0.5167], ["C", 0.8333, 0.3333, 0.5167], ["C", 0.0, 0.6667, 0.5167], ["C", 0.0, 0.1667, 0.5167], ["Si", 0.1667, 0.5, 0.4764], ["Si", 0.3333, 0.8333, 0.4764], ["Si", 0.1667, 1.0, 0.4764], ["Si", 0.3333, 0.3333, 0.4764], ["Si", 0.5, 0.6667, 0.4764], ["Si", 0.5, 0.1667, 0.4764], ["Si", 0.6667, 0.5, 0.4764], ["Si", 0.8333, 0.8333, 0.4764], ["Si", 0.6667, 1.0, 0.4764], ["Si", 0.8333, 0.3333, 0.4764], ["Si", 0.0, 0.6667, 0.4764], ["Si", 0.0, 0.1667, 0.4764], ["C", 0.1667, 0.6667, 0.4629], ["C", 0.3333, 0.0, 0.4629], ["C", 0.1667, 0.1667, 0.4629], ["C", 0.3333, 0.5, 0.4629], ["C", 0.5, 0.8333, 0.4629], ["C", 0.5, 0.3333, 0.4629], ["C", 0.6667, 0.6667, 0.4629], ["C", 0.8333, 0.0, 0.4629], ["C", 0.6667, 0.1667, 0.4629], ["C", 0.8333, 0.5, 0.4629], ["C", 0.0, 0.8333, 0.4629], ["C", 0.0, 0.3333, 0.4629], ["Si", 0.1667, 0.6667, 0.4227], ["Si", 0.3333, 0.0, 0.4227], ["Si", 0.1667, 0.1667, 0.4227], ["Si", 0.3333, 0.5, 0.4227], ["Si", 0.5, 0.8333, 0.4227], ["Si", 0.5, 0.3333, 0.4227], ["Si", 0.6667, 0.6667, 0.4227], ["Si", 0.8333, 0.0, 0.4227], ["Si", 0.6667, 0.1667, 0.4227], ["Si", 0.8333, 0.5, 0.4227], ["Si", 0.0, 0.8333, 0.4227], ["Si", 0.0, 0.3333, 0.4227], ["C", 1.0, 0.5, 0.4094], ["C", 0.1667, 0.8333, 0.4094], ["C", 0.0, 0.0, 0.4094], ["C", 0.1667, 0.3333, 0.4094], ["C", 0.3333, 0.6667, 0.4094], ["C", 0.3333, 0.1667, 0.4094], ["C", 0.5, 0.5, 0.4094], ["C", 0.6667, 0.8333, 0.4094], ["C", 0.5, 1.0, 0.4094], ["C", 0.6667, 0.3333, 0.4094], ["C", 0.8333, 0.6667, 0.4094], ["C", 0.8333, 0.1667, 0.4094], ["Si", 1.0, 0.5, 0.3691], ["Si", 0.1667, 0.8333, 0.3691], ["Si", 0.0, 0.0, 0.3691], ["Si", 0.1667, 0.3333, 0.3691], ["Si", 0.3333, 0.6667, 0.3691], ["Si", 0.3333, 0.1667, 0.3691], ["Si", 0.5, 0.5, 0.3691], ["Si", 0.6667, 0.8333, 0.3691], ["Si", 0.5, 1.0, 0.3691], ["Si", 0.6667, 0.3333, 0.3691], ["Si", 0.8333, 0.6667, 0.3691], ["Si", 0.8333, 0.1667, 0.3691], ["C", 0.1667, 0.6667, 0.3557], ["C", 0.3333, 0.0, 0.3557], ["C", 0.1667, 0.1667, 0.3557], ["C", 0.3333, 0.5, 0.3557], ["C", 0.5, 0.8333, 0.3557], ["C", 0.5, 0.3333, 0.3557], ["C", 0.6667, 0.6667, 0.3557], ["C", 0.8333, 0.0, 0.3557], ["C", 0.6667, 0.1667, 0.3557], ["C", 0.8333, 0.5, 0.3557], ["C", 0.0, 0.8333, 0.3557], ["C", 0.0, 0.3333, 0.3557], ["H", 0.1667, 0.6667, 0.3329], ["H", 0.3333, 0.0, 0.3329], ["H", 0.1667, 0.1667, 0.3329], ["H", 0.3333, 0.5, 0.3329], ["H", 0.5, 0.8333, 0.3329], ["H", 0.5, 0.3333, 0.3329], ["H", 0.6667, 0.6667, 0.3329], ["H", 0.8333, 0.0, 0.3329], ["H", 0.6667, 0.1667, 0.3329], ["H", 0.8333, 0.5, 0.3329], ["H", 0.0, 0.8333, 0.3329], ["H", 0.0, 0.3333, 0.3329], ["Si", 0.9952, 0.4983, 0.9992], ["Si", 0.1639, 0.837, 0.0001], ["Si", 0.0017, 0.9991, 0.9995], ["Si", 0.1668, 0.3383, 0.0004], ["Si", 0.3338, 0.6706, 0.0005], ["Si", 0.3358, 0.1718, 0.9991], ["Si", 0.4942, 0.4988, 0.0013], ["Si", 0.6653, 0.8283, 0.9999], ["Si", 0.5007, 0.9988, 0.0002], ["Si", 0.6632, 0.336, 0.9991], ["Si", 0.8332, 0.6687, 0.0018], ["Si", 0.8359, 0.1653, 0.0007], ["C", 0.1645, 0.6673, 0.0121], ["C", 0.335, 0.0028, 0.0125], ["C", 0.167, 0.1692, 0.0123], ["C", 0.3317, 0.5035, 0.0143], ["C", 0.5017, 0.8338, 0.0136], ["C", 0.4992, 0.3351, 0.014], ["C", 0.664, 0.6642, 0.0138], ["C", 0.8323, 0.9967, 0.0128], ["C", 0.6679, 0.1688, 0.0118], ["C", 0.8313, 0.4999, 0.0131], ["C", 0.999, 0.8342, 0.0147], ["C", 0.9987, 0.3341, 0.0134], ["Si", 0.1659, 0.6664, 0.0531], ["Si", 0.3337, 0.0008, 0.0532], ["Si", 0.1668, 0.1671, 0.0531], ["Si", 0.333, 0.5006, 0.054], ["Si", 0.5005, 0.8332, 0.0537], ["Si", 0.4999, 0.3335, 0.0537], ["Si", 0.666, 0.6662, 0.0539], ["Si", 0.833, 0.9988, 0.0534], ["Si", 0.6668, 0.1673, 0.0531], ["Si", 0.8328, 0.4996, 0.0535], ["Si", 1.0, 0.8337, 0.054], ["Si", 0.9998, 0.3336, 0.0536], ["C", 0.1667, 0.5, 0.0669], ["C", 0.3333, 0.8333, 0.0669], ["C", 0.1667, 1.0, 0.0669], ["C", 0.3333, 0.3333, 0.0669], ["C", 0.5, 0.6667, 0.0669], ["C", 0.5, 0.1667, 0.0669], ["C", 0.6667, 0.5, 0.0669], ["C", 0.8333, 0.8333, 0.0669], ["C", 0.6667, 1.0, 0.0669], ["C", 0.8333, 0.3333, 0.0669], ["C", 0.0, 0.6667, 0.0669], ["C", 0.0, 0.1667, 0.0669], ["Si", 0.1667, 0.5, 0.1072], ["Si", 0.3333, 0.8333, 0.1072], ["Si", 0.1667, 1.0, 0.1072], ["Si", 0.3333, 0.3333, 0.1072], ["Si", 0.5, 0.6667, 0.1072], ["Si", 0.5, 0.1667, 0.1072], ["Si", 0.6667, 0.5, 0.1072], ["Si", 0.8333, 0.8333, 0.1072], ["Si", 0.6667, 1.0, 0.1072], ["Si", 0.8333, 0.3333, 0.1072], ["Si", 0.0, 0.6667, 0.1072], ["Si", 0.0, 0.1667, 0.1072], ["C", 0.1667, 0.6667, 0.1207], ["C", 0.3333, 0.0, 0.1207], ["C", 0.1667, 0.1667, 0.1207], ["C", 0.3333, 0.5, 0.1207], ["C", 0.5, 0.8333, 0.1207], ["C", 0.5, 0.3333, 0.1207], ["C", 0.6667, 0.6667, 0.1207], ["C", 0.8333, 0.0, 0.1207], ["C", 0.6667, 0.1667, 0.1207], ["C", 0.8333, 0.5, 0.1207], ["C", 0.0, 0.8333, 0.1207], ["C", 0.0, 0.3333, 0.1207], ["Si", 0.1667, 0.6667, 0.1609], ["Si", 0.3333, 0.0, 0.1609], ["Si", 0.1667, 0.1667, 0.1609], ["Si", 0.3333, 0.5, 0.1609], ["Si", 0.5, 0.8333, 0.1609], ["Si", 0.5, 0.3333, 0.1609], ["Si", 0.6667, 0.6667, 0.1609], ["Si", 0.8333, 0.0, 0.1609], ["Si", 0.6667, 0.1667, 0.1609], ["Si", 0.8333, 0.5, 0.1609], ["Si", 0.0, 0.8333, 0.1609], ["Si", 0.0, 0.3333, 0.1609], ["C", 1.0, 0.5, 0.1741], ["C", 0.1667, 0.8333, 0.1741], ["C", 0.0, 0.0, 0.1741], ["C", 0.1667, 0.3333, 0.1741], ["C", 0.3333, 0.6667, 0.1741], ["C", 0.3333, 0.1667, 0.1741], ["C", 0.5, 0.5, 0.1741], ["C", 0.6667, 0.8333, 0.1741], ["C", 0.5, 1.0, 0.1741], ["C", 0.6667, 0.3333, 0.1741], ["C", 0.8333, 0.6667, 0.1741], ["C", 0.8333, 0.1667, 0.1741], ["Si", 1.0, 0.5, 0.2145], ["Si", 0.1667, 0.8333, 0.2145], ["Si", 0.0, 0.0, 0.2145], ["Si", 0.1667, 0.3333, 0.2145], ["Si", 0.3333, 0.6667, 0.2145], ["Si", 0.3333, 0.1667, 0.2145], ["Si", 0.5, 0.5, 0.2145], ["Si", 0.6667, 0.8333, 0.2145], ["Si", 0.5, 1.0, 0.2145], ["Si", 0.6667, 0.3333, 0.2145], ["Si", 0.8333, 0.6667, 0.2145], ["Si", 0.8333, 0.1667, 0.2145], ["C", 0.1667, 0.6667, 0.2279], ["C", 0.3333, 0.0, 0.2279], ["C", 0.1667, 0.1667, 0.2279], ["C", 0.3333, 0.5, 0.2279], ["C", 0.5, 0.8333, 0.2279], ["C", 0.5, 0.3333, 0.2279], ["C", 0.6667, 0.6667, 0.2279], ["C", 0.8333, 0.0, 0.2279], ["C", 0.6667, 0.1667, 0.2279], ["C", 0.8333, 0.5, 0.2279], ["C", 0.0, 0.8333, 0.2279], ["C", 0.0, 0.3333, 0.2279], ["H", 0.1667, 0.6667, 0.2507], ["H", 0.3333, 0.0, 0.2507], ["H", 0.1667, 0.1667, 0.2507], ["H", 0.3333, 0.5, 0.2507], ["H", 0.5, 0.8333, 0.2507], ["H", 0.5, 0.3333, 0.2507], ["H", 0.6667, 0.6667, 0.2507], ["H", 0.8333, 0.0, 0.2507], ["H", 0.6667, 0.1667, 0.2507], ["H", 0.8333, 0.5, 0.2507], ["H", 0.0, 0.8333, 0.2507], ["H", 0.0, 0.3333, 0.2507], ["O", 0.3466, 0.3691, 0.9191], ["Ta", 0.2725, 0.0167, 0.829], ["O", 0.2319, 0.805, 0.6714], ["O", 0.8637, 0.8355, 0.9223], ["O", 0.6539, 0.8049, 0.9637], ["O", 0.6495, 0.4528, 0.7933], ["O", 0.2563, 0.2636, 0.7712], ["O", 0.3076, 0.6795, 0.6193], ["O", 0.0056, 0.9924, 0.9648], ["O", 0.9459, 0.0245, 0.7741], ["O", 0.4733, 0.6765, 0.9206], ["Ge", 0.0295, 0.8641, 0.942], ["O", 0.2007, 0.6005, 0.8186], ["Ta", 0.3442, 0.3376, 0.6417], ["O", 0.0181, 0.1493, 0.9059], ["O", 0.1131, 0.9197, 0.7477], ["Ta", 0.3142, 0.5006, 0.9383], ["O", 0.4761, 0.202, 0.9093], ["O", 0.3725, 0.0071, 0.7125], ["O", 0.0617, 0.6795, 0.7209], ["O", 0.3565, 0.1982, 0.9645], ["O", 0.9193, 0.3801, 0.8246], ["Ta", 0.6114, 0.0381, 0.8322], ["O", 0.292, 0.1911, 0.7172], ["O", 0.4132, 0.5985, 0.6585], ["O", 0.5018, 0.8423, 0.8171], ["O", 0.8058, 0.6827, 0.7509], ["Ge", 0.7951, 0.6224, 0.7869], ["O", 0.6937, 0.6967, 0.6705], ["O", 0.1441, 0.2948, 0.8291], ["Ge", 0.992, 0.731, 0.7487], ["O", 0.5059, 0.9799, 0.9655], ["O", 0.4063, 0.2146, 0.8178], ["O", 0.1698, 0.5253, 0.9184], ["O", 0.6427, 0.5313, 0.9245], ["O", 0.1912, 0.3379, 0.6181], ["O", 0.9874, 0.826, 0.6662], ["O", 0.6726, 0.9754, 0.9181], ["O", 0.0221, 0.7012, 0.9253], ["O", 0.3379, 0.1887, 0.6175], ["Ge", 0.2165, 0.2988, 0.7054], ["O", 0.8292, 0.6623, 0.6179], ["O", 0.6907, 0.364, 0.8492], ["O", 0.8195, 0.5218, 0.6682], ["O", 0.1785, 0.3677, 0.9659], ["Ge", 0.266, 0.4331, 0.7637], ["O", 0.4511, 0.3248, 0.6734], ["O", 0.6554, 0.8115, 0.6183], ["O", 0.0488, 0.1709, 0.7235], ["O", 0.3096, 0.778, 0.7551], ["Ta", 0.2693, 0.8044, 0.7147], ["Ta", 0.3386, 0.7387, 0.7937], ["O", 0.7347, 0.1323, 0.8642], ["Ta", 0.6387, 0.0806, 0.6477], ["Ta", 0.1152, 0.098, 0.7519], ["O", 0.3775, 0.8932, 0.9105], ["Ge", 0.3817, 0.1413, 0.6875], ["O", 0.1559, 0.8506, 0.9662], ["O", 0.255, 0.1592, 0.8693], ["O", 0.2914, 0.8926, 0.8045], ["O", 0.2251, 0.0782, 0.6646], ["Ta", 0.3138, 0.0216, 0.893], ["O", 0.0191, 0.0, 0.6191], ["O", 0.9983, 0.5005, 0.6162], ["Ge", 0.7189, 0.7002, 0.9416], ["O", 0.0713, 0.4973, 0.6663], ["O", 0.9763, 0.6537, 0.7836], ["O", 0.7047, 0.3332, 0.6202], ["O", 0.3889, 0.5928, 0.7806], ["O", 0.8538, 0.1555, 0.966], ["O", 0.1715, 0.9861, 0.9183], ["O", 0.5076, 0.0039, 0.6168], ["O", 0.8371, 0.684, 0.967], ["O", 0.4563, 0.0443, 0.8531], ["Ge", 0.5847, 0.7457, 0.652], ["O", 0.199, 0.3267, 0.6706], ["O", 0.4937, 0.485, 0.6185], ["O", 0.9771, 0.4846, 0.9644], ["O", 0.6272, 0.1707, 0.805], ["O", 0.6012, 0.9074, 0.666], ["Ta", 0.4992, 0.3354, 0.9378], ["O", 0.6457, 0.3418, 0.9643], ["Ta", 0.903, 0.956, 0.8125], ["Ta", 0.8595, 0.1261, 0.9272], ["O", 0.4767, 0.4954, 0.9661], ["O", 0.0298, 0.3375, 0.871], ["O", 0.953, 0.0201, 0.8526], ["O", 0.5127, 0.1198, 0.6675], ["O", 0.8057, 0.1487, 0.6193], ["Ta", 0.8761, 0.4082, 0.6481], ["O", 0.7746, 0.0246, 0.8158], ["O", 0.9086, 0.5041, 0.8868], ["O", 0.3381, 0.6921, 0.6996], ["O", 0.1672, 0.8463, 0.6181], ["O", 0.3486, 0.6807, 0.965], ["Ta", 0.4888, 0.8521, 0.9353], ["O", 0.1065, 0.0035, 0.8119], ["O", 0.8546, 0.289, 0.9168], ["O", 0.094, 0.3941, 0.7767], ["O", 0.7998, 0.2383, 0.6691], ["Ge", 0.829, 0.6788, 0.6546], ["Ta", 0.0968, 0.1947, 0.8664], ["Ta", 0.9925, 0.5195, 0.9239], ["O", 0.1935, 0.8999, 0.8626], ["Ge", 0.0885, 0.4112, 0.8139], ["O", 0.283, 0.4535, 0.727], ["Ta", 0.8559, 0.3421, 0.8635], ["Ge", 0.594, 0.3109, 0.8178], ["O", 0.795, 0.7532, 0.8102], ["Ta", 0.2553, 0.6497, 0.6595], ["Ge", 0.1145, 0.9403, 0.6412]]}, "definitions": "The barrier for holes is the channel's valence edge less the insulator's, and that for electrons is the insulator's conduction edge less the channel's. By our own rule, the glass's valence edge passes over one filled level for every 20 anions, which in oxides usually puts it 0.2 to 0.7 eV under the highest, and with nitrogen can put it further. Its conduction edge passes over up to as many empty levels that are spread over fewer than ten atoms.", "run_times": ["r²SCAN and HSE06 on the channel's crystal (8 atoms): 8 s on 16 vCPUs (Intel Xeon).", "melt, quench and vibrations of the glass with PET-MAD, 6 runs (99 atoms): 1,919 to 2,270 s each on 4 vCPUs (AMD EPYC).", "r²SCAN relaxation of the glass in the DFT code, 6 runs (99 atoms): 188 to 647 s each on 16 vCPUs (AMD EPYC, Intel Xeon).", "levels of the glass in the DFT code, once with HSE06 and twice with dielectric-dependent PBE0, 6 runs (99 atoms): 262 to 554 s each on 16 vCPUs (AMD EPYC, Intel Xeon).", "melt and quench of the insulator on the channel with PET-MAD, 10 runs (279 atoms): 1,323 to 2,116 s each on 16 vCPUs (AMD EPYC).", "r²SCAN relaxation of the stack in the DFT code, 10 runs (375 atoms): 191 to 733 s each on 16 vCPUs (AMD EPYC, Intel Xeon)."]}